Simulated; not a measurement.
{"step": "CH2CH* → CH2C* + H*", "face": "Co(0001)", "about": "Part of a network of reactions for the thermal atomic layer deposition of Co on itself. The slab was cut from the crystal at rev-vdW-DF2's lattice (a = 2.478, c = 4.003 Å), and is 6.0 Å thick, with its lowest 50% of atoms held. It's a magnet in rev-vdW-DF2, with up to 1.7 μB on an atom, and the learned potentials that proposed its structures take no spin. In rev-vdW-DF2's tests of this slab with Cl, CO and an adatom, a finer k-mesh than the energies' moved an energy of adsorption by up to 0.02 eV (1.2%), a wider cell (where the site was the same) by 0.01 eV (0.7%), and more held layers by 0.02 eV (0.9%), where the percentages are of those energies' mean size. r²SCAN+rVV10 makes the clean slab a stronger magnet than rev-vdW-DF2 does (1.80 μB an atom against 1.67), and can stand apart on it: counted from CH₄ and H₂, it puts a C atom 0.67 eV higher, against at most 0.13 on the pure metals without spin.", "method": "Plane-wave PAW DFT in our DFT code. rev-vdW-DF2 made the structures and vibrations, from starts that learned potentials proposed, and r²SCAN+rVV10, optB88-vdW and RPBE are single points on those structures. optB88-vdW is close kin to rev-vdW-DF2, so their agreement shows little, and RPBE has no dispersion, so it binds large fragments too weakly. A star marks what is adsorbed. Each fragment is alone in its cell on a clean face, where a film that grows is crowded and rough. Energies are electronic, with no zero-point energy unless they say so. The slab is Co64, with its lowest 32 atoms held, in a cell of 0.85 nm² by 22.5 Å, with a dipole correction. Its k-mesh is 2×2 shifted for structures and 3×3 shifted for energies, which are extrapolated from a Gaussian smearing of 0.2 eV. Each energy had a search for lower electronic states. rev-vdW-DF2's also tested for a magnet, and the other methods have spin only where it found one. Wavenumbers are with the slab held still, so by the reduced mass the stretch of a bond to one of its atoms is too low, by up to about half where that atom is much the lighter. Reactants and products are each at their lowest found, and apart, from runs that aren't among those timed here. Atoms count as bonded within 1.22 times the sum of their covalent radii plus 0.1 Å, and hollows of different stacking aren't told apart.", "search": "The learned potential PET-MAD began 18 scans and 40 guesses with the bonds half made, and refined the lowest, which it also tried at 24 other places. Another learned potential climbed from 32 copies of the lowest tops. DFT tried 2 of the lowest paths, and a lower one may exist. Moves between sites and conformers are taken to be faster than the step. One calculator jumped between all these structures, which is the likely cause of any warning on its trajectory's energy.", "known_errors": ["Against 15 barriers of small molecules on Ru, Rh, Ir and NiAl, derived from measurements (three are those of functionals that match molecular beams, one of them RPBE), the mean absolute error was 0.41 eV (46% of the mean size) in rev-vdW-DF2, 0.50 (55%) in r²SCAN+rVV10, 0.35 (39%) in optB88-vdW and 0.16 (18%) in RPBE. On average rev-vdW-DF2 put the 7 from the gas 0.56 eV (77%) too low, the 5 splittings on the surface 0.29 eV (31%) too low and the 3 recombinations 0.28 eV (22%) too high. In rev-vdW-DF2, 29 differences between them of over 0.2 eV (0.87 on average) were 58% off, and 86% had the right sign. So rev-vdW-DF2 missed our pass mark (0.2 eV and 25%, with differences under 50% off and 85% right in sign). RPBE met it. Trends between faces are barely tested. No measured case had a halogen, a precursor or a large ligand, or was on Mo or a silicide.", "A random 162 steps were searched again on PET-MAD alone, about three times as hard and from another seed. In rev-vdW-DF2 its top was over 0.1 eV lower (about 14% of a typical barrier) in 24, and that much higher in 11. Only 10 of the lower ones were converged saddles that lead to the products, and those were at most 0.5 eV lower.", "As a test of the program alone, VASP made r²SCAN+rVV10 single points on the same structures for 1099 steps of smaller fragments without spin. Its barriers differed from our DFT code's by a mean 0.004 eV (0.6% of their mean size), and by at most 0.03."], "outcome": "The top is a saddle that was converged on DFT's forces, with a negative curvature along its mode. DFT relaxations from its two sides gave the structures before and after it. Those could stop at 0.05 eV/Å, so either may be a shelf and no true minimum.", "top_above_the_reactants_eV": {"rev-vdW-DF2": 0.23, "r²SCAN+rVV10": 0.42, "optB88-vdW": 0.26, "RPBE": 0.28, "range": "0.19 eV, 64% of their mean size (0.19 eV without RPBE)"}, "reaction_energy_eV": {"rev-vdW-DF2": -0.31, "r²SCAN+rVV10": -0.21, "optB88-vdW": -0.3, "RPBE": -0.27, "range": "0.10 eV, 37% of their mean size (0.10 eV without RPBE)", "signs": "agree"}, "rates": {"about": "By transition-state theory, at kT/h over the highest in free energy of the top and the two sides, with no tunnelling, diffusion or count of equivalent paths. Where two fragments meet, a constant is per site, and is to be multiplied by both coverages. The adsorbate's atoms vibrate harmonically on a rigid slab, with imaginary modes and those under 50 cm⁻¹ raised to that, which understates the entropy of what is loosely bound.", "°C": [200, 300, 400], "forward": {"rev-vdW-DF2_zero_point_change_to_the_top_eV": -0.1, "rev-vdW-DF2_prefactor_over_the_top_at_300_°C_per_s": "8.7e+12", "log10_rate_constant_per_s": {"rev-vdW-DF2": [11.5, 11.8, 12.0], "r²SCAN+rVV10": [9.5, 10.2, 10.7], "optB88-vdW": [11.2, 11.6, 11.8], "RPBE": [10.9, 11.4, 11.7], "range": [2.0, 1.6, 1.3], "range_without_RPBE": [2.0, 1.6, 1.3]}}, "backward": {"rev-vdW-DF2_zero_point_change_to_the_top_eV": -0.02, "rev-vdW-DF2_prefactor_over_the_top_at_300_°C_per_s": "1.1e+13", "log10_rate_constant_per_s": {"rev-vdW-DF2": [7.5, 8.5, 9.2], "r²SCAN+rVV10": [6.6, 7.8, 8.6], "optB88-vdW": [7.3, 8.4, 9.1], "RPBE": [7.3, 8.4, 9.1], "range": [0.9, 0.7, 0.6], "range_without_RPBE": [0.9, 0.7, 0.6]}}}, "in_rev-vdW-DF2": {"apart": {"CH2CH*": "C to 3 Co; H to 1 Co; C to 1 Co", "CH2C*": "C to 3 Co; C to 1 Co", "H*": "H to 3 Co"}, "along_the_path": {"before": {"eV_against_the_top_on_the_structures_mesh": -0.24, "parting_C1–H2_Å": 1.16, "bonded": "C to 3 Co; H to 1 Co; C to 1 Co"}, "top": {"eV_against_the_top_on_the_structures_mesh": 0.0, "parting_C1–H2_Å": 1.6, "bonded": "C to 3 Co; H to 1 Co; C to 1 Co"}, "after": {"eV_against_the_top_on_the_structures_mesh": -0.55, "parting_C1–H2_Å": 2.88, "bonded": "C to 3 Co; H to 3 Co; C to 1 Co"}}, "at_the_top": {"bonds_to_the_slab_Å": {"C1–Co(s)": [1.85, 1.9, 1.95], "H2–Co(s)": [1.51], "C3–Co(s)": [2.16]}, "own_bonds_Å": {"C1–C3": 1.4, "C3–H4": 1.09, "C3–H5": 1.09}, "bader_charge_e": -0.54, "bader_charges_e": {"C1": -0.47, "H2": -0.05, "C3": -0.11, "H4": 0.05, "H5": 0.05}, "work_function_eV": {"clean": 5.21, "with_it": 4.84}, "d_band_centre_of_the_bonded_atoms_when_clean_eV": -1.39, "moment_of_the_cell_μB": {"clean": 106.89, "with_it": 104.81}, "largest_move_of_a_slab_atom_Å": 0.09, "wavenumbers_cm-1": "723i 169 209 322 377 425 532 621 851 967 1276 1422 1879 3001 3081", "structure_Å": "C1 0.00 0.00 1.26; H2 -1.38 -0.76 1.57; C3 0.12 1.05 2.17; H4 1.09 1.31 2.60; H5 -0.75 1.40 2.75; Co(s) -1.24 -0.69 0.07; Co(s) 1.29 -0.70 0.05; Co(s) 0.03 1.54 0.07"}}, "run_times": ["a search for a fragment's poses with the learned potential PET-MAD (69 atoms): 123 s on 16 vCPUs (Intel Xeon).", "a search for a step's saddles with the learned potential PET-MAD (69 atoms): 546 s on 16 vCPUs (AMD EPYC).", "rev-vdW-DF2 search for a saddle and its ends in our DFT code, with the learned potential PET-MAD choosing the steps (69 atoms): 988 s on 16 vCPUs (Intel Xeon).", "rev-vdW-DF2 relaxation of a slab in our DFT code (64 atoms): 82 s on 16 vCPUs (Intel Xeon).", "rev-vdW-DF2 single point on a slab in our DFT code, with a search for lower electronic states, 3 runs (64 to 69 atoms): 138 to 294 s each on 16 vCPUs (Intel Xeon).", "r²SCAN+rVV10 single point on a slab in our DFT code, with a search for lower electronic states, 2 runs (64 to 69 atoms): 241 to 292 s each on 16 vCPUs (AMD EPYC).", "optB88-vdW single point on a slab in our DFT code, with a search for lower electronic states, 2 runs (64 to 69 atoms): 193 to 277 s each on 16 vCPUs (AMD EPYC, Intel Xeon).", "RPBE single point on a slab in our DFT code, with a search for lower electronic states, 2 runs (64 to 69 atoms): 124 to 133 s each on 16 vCPUs (AMD EPYC).", "searches for saddles and their ends with a learned potential, and not DFT (69 atoms): 11 s on one shared H100.", "rev-vdW-DF2 force constants of an adsorbate by finite differences in our DFT code (69 atoms): 603 s on 16 vCPUs (AMD EPYC)."]}